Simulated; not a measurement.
{"formula": "Y4Ni4Al", "space_group": "C2/m", "property": "relaxed structure and formation energy", "method": {"name": "r²SCAN", "program": "dft", "known_error": "On alloys and other crystals with few anions or none in our tests, it missed measured formation enthalpies by 0.05 eV per atom and volumes by 1.5% on average. Its competing phases and elements may have used any of our builds. Put on one zero, their energies agreed within 0.13 meV per atom in nine of ten, but about one magnetic run in fifty ended in another state."}, "notes": ["The hull is built from a list of measured and predicted phases of these elements, in the same method. Most of those were relaxed by a learned potential and then loosely by DFT, which in a few left the potential's cell as it was.", "In our tests the cohesive energies of 22 transition metals missed by 0.4 eV per atom on average, and a compound carries its elements' errors in proportion.", "The states at the Fermi level are averaged over about 0.1 eV.", "A label such as Y1 counts that element's sites, in the structure's order.", "The formation energy is relative to hcp Y (ferromagnetic in r²SCAN, unlike the real metal; the moments lower that metal by about 40 meV per Y atom), ferromagnetic fcc Ni and fcc Al.", "Our list of phases has no other structure of this formula, so none was compared."], "structure": {"cell": {"a": 10.009, "b": 4.017, "c": 9.158, "beta": 108.67}, "sites": [["Y", "4i", 0.1072, 0, 0.3825], ["Y", "4i", 0.2393, 0, 0.8388], ["Ni", "4i", 0.4028, 0, 0.378], ["Ni", "4i", 0.464, 0, 0.1346], ["Al", "2a", 0, 0, 0]], "relaxed_in": "r²SCAN", "before_relaxation": {"source": "a guess, made by putting other elements into a known structure and scaling its cell", "space_group": "C2/m", "cell": {"a": 10.058, "b": 4.16, "c": 8.453, "beta": 108.24}, "sites": [["Y", "4i", 0.1118, 0, 0.3811], ["Y", "4i", 0.2325, 0, 0.8368], ["Ni", "4i", 0.4206, 0, 0.3751], ["Ni", "4i", 0.4682, 0, 0.1313], ["Al", "2a", 0, 0, 0]]}}, "values": {"formation_energy_eV_per_atom": -0.444, "energy_above_hull_meV_per_atom": 11, "cohesive_energy_eV_per_atom": 4.74, "band_gap_eV": 0.0, "states_at_fermi_level_per_eV_per_atom": 0.79, "unenhanced_sommerfeld_coefficient_mJ_per_K2_per_mol_of_atoms": 1.86, "density_g_per_cm3": 5.88, "volume_Å3_per_atom": 19.38, "magnetic_order": "none", "dimensions_of_bonding": 3, "is_polar": false, "nearest_neighbours_Å": {"Ni–Al": 2.44, "Ni–Ni": 2.45, "Y–Ni": 2.86}, "neighbours": {"Y1": "7 Ni at 2.86 to 3.03 Å, 1 Al at 3.32 Å and 6 Y at 3.41 to 3.59 Å", "Y2": "6 Ni (2 at 2.86, 1 at 2.90 and 3 at 2.92 Å), 3 Al (1 at 3.19 and 2 at 3.25 Å) and 5 Y (1 at 3.41, 2 at 3.52 and 2 at 3.54 Å)", "Ni1": "2 Ni at 2.45 and 2.49 Å (118° apart) and 7 Y (4 at 2.86, 1 at 2.97 and 2 at 3.00 Å)", "Ni2": "2 Al at 2.44 Å, 2 Ni at 2.49 and 2.78 Å and 6 Y (1 at 2.90, 3 at 2.92 and 2 at 3.03 Å)", "Al": "4 Ni at 2.44 Å and 8 Y (2 at 3.19, 4 at 3.25 and 2 at 3.32 Å) [icosahedron]"}, "lowest_mixture_of_other_formulas": [{"formula": "Y2Ni2Al", "space_group": "Immm", "share_of_atoms": 0.556, "formation_energy_eV_per_atom": -0.519, "structure_is_from": "the Materials Project"}, {"formula": "YNi", "space_group": "Pnma", "share_of_atoms": 0.444, "formation_energy_eV_per_atom": -0.374, "structure_is_from": "the Materials Project"}], "energy_above_that_mixture_meV_per_atom": 11}, "notes_on_the_results": {"notes": ["DFT reaches this structure both by itself and after a learned potential has taken the relaxation's first steps. No distortion of lower symmetry was looked for, except any that an order of spins or orbitals brings, so the crystal may be unstable against one.", "No lower state came from starting with parallel or opposed spins."]}, "run_times": {"relaxation_and_ground_state": ["The learned potential PET-OMat, first guess at the structure, which DFT may not use (9 atoms): 9 s on 4 vCPUs (AMD EPYC).", "r²SCAN single point, 4 runs (9 atoms): from 8 s to 18 s (both of those: 200 k-points, light settings) on 4 vCPUs (Intel Xeon), summing to 57 s.", "r²SCAN single point, 9 runs: from 6 s to 16 s (both of those: 9 atoms, 200 k-points, spin-polarised, light settings) on 16 vCPUs, summing to 98 s.", "r²SCAN relaxation, 3 runs (9 atoms): from 13 s (240 k-points, 6 steps) to 19 s (98 k-points, 6 steps) on 16 vCPUs, summing to 45 s.", "r²SCAN single point with band energies (9 atoms, 288 k-points, bands at 369 k-points): 9 s on 16 vCPUs (AMD EPYC).", "Together these used 45 vCPU-minutes."]}}